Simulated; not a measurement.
{"material": "amorphous Ga₀.₉Zn₀.₁O₁.₄₅ on Si", "family": "amorphous insulators on silicon, germanium and other cubic channels", "design": {"channel": "Si", "host": "Ga", "guest": "Zn", "share": 0.1, "nitrogen": 0}, "what": "one cell of amorphous Ga₀.₉Zn₀.₁O₁.₄₅", "formula": "Ga46Zn5O74", "method": "Quenched from the melt with the learned potential PET-MAD, which also gave the vibrations, and relaxed with its cell in r²SCAN (our DFT code). The gap with vibrations is from one snapshot, so its difference from the gap at rest is noisy. A gap is at Γ. It passes over one filled level for every 20 anions, and up to as many empty ones that are spread over fewer than ten atoms. The optical permittivity is from r²SCAN in VASP.", "check_against_measurements": {"summary": "This method failed its check, against internal photoemission from one group on 12 channels and photoemission from seven groups on silicon. Between channels, a change in the insulator's conduction edge over the channel's valence edge was 0.68 eV off (root mean square), where 0.5 was allowed and predicting no change gives 0.70. A change of insulator was 0.69 eV off for electrons, against 0.64, and 0.87 for holes, against 0.92. Without silica, both were about twice as far off as predicting no change. Against internal photoemission, the conduction edges of insulators other than silica lay 0.5 eV too low on silicon, on average, and 0.5 eV too high on germanium. Barriers for holes were 0.7 eV too high on average, and Al₂O₃'s and HfO₂'s on silicon 0.9 to 2.3 eV too high. Nine of the alloy channels weren't compared, SiGe among them. The channel's gap, which the barrier for electrons subtracts, is unchecked, as are the density, the permittivity and the bonds.", "properties": {}}, "caveats": ["By our own rule, a cell is partly crystallised if its cations' strongest Bragg peak is over half a perfect crystal's. Glassy ones have 0.15 to 0.4 of it, and some lie between.", "The hybrid's gaps of these glasses can miss those of real films by about 2 eV either way. Silica's is 9.9 eV against a measured 8.9 (Afanas'ev and Stesmans, 2000)."], "quench_ps": 14.4, "partly_crystallised": false, "density_g_cm3": 5.215, "optical_permittivity_zz": 3.571, "gap_ev": {"r2scan": 2.392, "hse06": 3.618, "dielectric_dependent_pbe0": 4.656, "dielectric_dependent_pbe0_with_vibrations": 4.488}, "cations": {"Ga": {"anions_around": 4.63, "median_bond_angstrom": 1.89}, "Zn": {"anions_around": 4.2, "median_bond_angstrom": 1.97}}, "largest_force_left_ev_angstrom": 0.058, "structure_from_learned_potential": {"lattice_angstrom": [[11.552, 0.0, 0.0], [0.0, 11.552, 0.0], [0.0, 0.0, 11.552]], "sites_fractional": [["O", 0.2707, 0.5601, 0.0622], ["O", 0.3015, 0.4122, 0.3108], ["Ga", 0.6986, 0.2302, 0.7635], ["O", 0.4176, 0.8385, 0.0197], ["Ga", 0.5214, 0.8526, 0.4774], ["O", 0.1851, 0.7731, 0.1086], ["O", 0.7098, 0.561, 0.5423], ["Ga", 0.7504, 0.158, 0.5141], ["Ga", 0.3731, 0.6383, 0.5998], ["O", 0.4411, 0.6079, 0.9449], ["O", 0.3931, 0.9416, 0.4953], ["O", 0.2903, 0.1244, 0.4027], ["Ga", 0.6252, 0.4493, 0.4676], ["Ga", 0.7941, 0.8813, 0.5381], ["O", 0.0238, 0.7181, 0.3026], ["Ga", 0.5185, 0.1489, 0.8791], ["O", 0.253, 0.0173, 0.6497], ["Zn", 0.2545, 0.1203, 0.0163], ["O", 0.67, 0.2967, 0.4695], ["Ga", 0.8713, 0.5859, 0.5055], ["O", 0.8297, 0.4349, 0.1206], ["O", 0.794, 0.8803, 0.3544], ["O", 0.9156, 0.5021, 0.3761], ["Ga", 0.0389, 0.7755, 0.5217], ["O", 0.7327, 0.0126, 0.1242], ["O", 0.6592, 0.2541, 0.1434], ["Ga", 0.7506, 0.5267, 0.7069], ["O", 0.2277, 0.6553, 0.3324], ["O", 0.4874, 0.2709, 0.2895], ["O", 0.7477, 0.7901, 0.9491], ["O", 0.2713, 0.5198, 0.5792], ["Ga", 0.9368, 0.9002, 0.7881], ["Ga", 0.9538, 0.1367, 0.8988], ["O", 0.8794, 0.7482, 0.5099], ["O", 0.0575, 0.6182, 0.5133], ["O", 0.6644, 0.4393, 0.2987], ["Ga", 0.3142, 0.4079, 0.4714], ["Ga", 0.7514, 0.6355, 0.9373], ["O", 0.3582, 0.8373, 0.2741], ["O", 0.125, 0.4164, 0.4665], ["Ga", 0.1715, 0.8137, 0.2759], ["O", 0.0764, 0.2259, 0.2964], ["Ga", 0.12, 0.5285, 0.0814], ["Zn", 0.4116, 0.3674, 0.7176], ["O", 0.7954, 0.8804, 0.7148], ["O", 0.522, 0.9996, 0.8209], ["Ga", 0.4335, 0.2197, 0.1463], ["O", 0.2749, 0.0028, 0.8945], ["Ga", 0.3819, 0.6851, 0.3272], ["O", 0.7401, 0.3702, 0.6983], ["Ga", 0.5103, 0.6458, 0.8093], ["O", 0.8674, 0.0226, 0.5223], ["Ga", 0.3972, 0.8937, 0.8648], ["Ga", 0.2588, 0.8904, 0.5581], ["O", 0.8757, 0.233, 0.7989], ["O", 0.9011, 0.1933, 0.0419], ["O", 0.6384, 0.8689, 0.5763], ["O", 0.4234, 0.1645, 0.9983], ["O", 0.0185, 0.0477, 0.7475], ["O", 0.3098, 0.3873, 0.8633], ["O", 0.8517, 0.5333, 0.8631], ["Ga", 0.164, 0.3185, 0.8404], ["Ga", 0.0446, 0.7831, 0.0366], ["O", 0.09, 0.4593, 0.2186], ["O", 0.9057, 0.2448, 0.5568], ["O", 0.692, 0.114, 0.6543], ["Ga", 0.141, 0.0846, 0.3462], ["Ga", 0.8083, 0.9058, 0.0309], ["O", 0.0433, 0.8218, 0.8831], ["O", 0.4673, 0.3955, 0.1006], ["O", 0.1141, 0.1759, 0.9182], ["Ga", 0.6479, 0.2602, 0.3087], ["Zn", 0.6529, 0.4147, 0.0921], ["O", 0.1466, 0.8651, 0.4478], ["Ga", 0.4602, 0.4385, 0.269], ["Ga", 0.3788, 0.4655, 0.9846], ["Ga", 0.8799, 0.7762, 0.2703], ["O", 0.2118, 0.2145, 0.7233], ["O", 0.3566, 0.2908, 0.5685], ["O", 0.6774, 0.1628, 0.9138], ["O", 0.0599, 0.3914, 0.7326], ["Zn", 0.0198, 0.293, 0.4399], ["O", 0.5035, 0.7998, 0.7689], ["O", 0.1021, 0.1335, 0.5064], ["Ga", 0.1538, 0.756, 0.7693], ["Ga", 0.3121, 0.7126, 0.0111], ["O", 0.4623, 0.5471, 0.6946], ["Ga", 0.4047, 0.0255, 0.3542], ["Ga", 0.811, 0.5041, 0.2576], ["O", 0.5335, 0.271, 0.7797], ["O", 0.5578, 0.9612, 0.3636], ["O", 0.2687, 0.7545, 0.6384], ["Ga", 0.6323, 0.9082, 0.7372], ["O", 0.6659, 0.6199, 0.7995], ["O", 0.1105, 0.6017, 0.7623], ["O", 0.4294, 0.0511, 0.1969], ["O", 0.4525, 0.7071, 0.4728], ["O", 0.2817, 0.7673, 0.863], ["O", 0.7282, 0.1253, 0.3509], ["O", 0.9212, 0.8383, 0.1239], ["O", 0.4711, 0.4698, 0.4355], ["Ga", 0.1872, 0.3254, 0.241], ["Ga", 0.0082, 0.5388, 0.8657], ["Ga", 0.9789, 0.0991, 0.6012], ["O", 0.8849, 0.9917, 0.9188], ["Ga", 0.6217, 0.6752, 0.1746], ["O", 0.2673, 0.2391, 0.1363], ["O", 0.6029, 0.8305, 0.1829], ["O", 0.6564, 0.578, 0.0526], ["O", 0.9052, 0.5099, 0.6418], ["O", 0.1367, 0.9691, 0.2446], ["O", 0.0175, 0.625, 0.0108], ["O", 0.0739, 0.4146, 0.9635], ["Ga", 0.4595, 0.8968, 0.1588], ["Ga", 0.7472, 0.1583, 0.0562], ["O", 0.0467, 0.8339, 0.67], ["Zn", 0.9445, 0.3485, 0.0522], ["Ga", 0.2587, 0.1631, 0.5701], ["Ga", 0.9055, 0.346, 0.6882], ["Ga", 0.6951, 0.9789, 0.2807], ["Ga", 0.0896, 0.5603, 0.3588], ["Ga", 0.1816, 0.0705, 0.786], ["Ga", 0.114, 0.5076, 0.6207], ["O", 0.7681, 0.6591, 0.2502], ["O", 0.4847, 0.6044, 0.2351]]}, "structure_after_r2scan": {"lattice_angstrom": [[11.38, -0.304, 0.139], [-0.304, 11.645, 0.02], [0.139, 0.02, 11.347]], "sites_fractional": [["O", 0.2724, 0.5646, 0.0556], ["O", 0.3037, 0.4033, 0.3105], ["Ga", 0.6847, 0.2275, 0.75], ["O", 0.4283, 0.8394, 0.0216], ["Ga", 0.5335, 0.8626, 0.4193], ["O", 0.1791, 0.772, 0.0929], ["O", 0.7183, 0.5409, 0.56], ["Ga", 0.7584, 0.1617, 0.5084], ["Ga", 0.372, 0.6527, 0.5876], ["O", 0.4523, 0.613, 0.9418], ["O", 0.4061, 0.9471, 0.4569], ["O", 0.2932, 0.1354, 0.4214], ["Ga", 0.622, 0.4398, 0.4783], ["Ga", 0.7944, 0.8829, 0.5298], ["O", 0.0328, 0.7704, 0.3139], ["Ga", 0.4998, 0.1521, 0.8655], ["O", 0.2721, 0.021, 0.656], ["Zn", 0.2334, 0.0852, 0.0566], ["O", 0.6515, 0.2861, 0.4817], ["Ga", 0.876, 0.5891, 0.5081], ["O", 0.8282, 0.4214, 0.124], ["O", 0.7983, 0.9019, 0.3473], ["O", 0.9117, 0.5188, 0.364], ["Ga", 0.0442, 0.7853, 0.4902], ["O", 0.7245, 0.013, 0.1208], ["O", 0.6411, 0.2408, 0.1372], ["Ga", 0.7722, 0.5212, 0.726], ["O", 0.2006, 0.6137, 0.2923], ["O", 0.4861, 0.2467, 0.3007], ["O", 0.7022, 0.7703, 0.0231], ["O", 0.2618, 0.5371, 0.5599], ["Ga", 0.9342, 0.8832, 0.7751], ["Ga", 0.957, 0.1183, 0.9016], ["O", 0.8735, 0.7504, 0.4867], ["O", 0.0579, 0.6241, 0.505], ["O", 0.6594, 0.433, 0.3029], ["Ga", 0.3092, 0.4128, 0.4734], ["Ga", 0.7403, 0.6323, 0.9501], ["O", 0.3262, 0.8165, 0.2598], ["O", 0.1161, 0.4057, 0.4699], ["Ga", 0.1683, 0.8464, 0.2427], ["O", 0.0806, 0.2026, 0.3036], ["Ga", 0.1402, 0.5678, 0.1422], ["Zn", 0.406, 0.38, 0.7232], ["O", 0.7867, 0.8788, 0.7045], ["O", 0.4998, 0.0119, 0.7912], ["Ga", 0.439, 0.2152, 0.14], ["O", 0.2674, 0.9838, 0.9157], ["Ga", 0.3598, 0.6732, 0.3123], ["O", 0.771, 0.3641, 0.7533], ["Ga", 0.5175, 0.6554, 0.7981], ["O", 0.8691, 0.0306, 0.5274], ["Ga", 0.3977, 0.897, 0.8628], ["Ga", 0.2765, 0.9096, 0.5462], ["O", 0.9076, 0.1867, 0.7617], ["O", 0.8896, 0.1965, 0.0275], ["O", 0.6312, 0.8687, 0.5473], ["O", 0.4194, 0.1487, 0.9976], ["O", 0.0361, 0.0177, 0.7564], ["O", 0.3146, 0.3914, 0.8722], ["O", 0.8638, 0.5661, 0.8701], ["Ga", 0.1647, 0.3119, 0.8518], ["Ga", 0.0338, 0.7719, 0.0288], ["O", 0.0818, 0.4268, 0.2078], ["O", 0.8895, 0.26, 0.5491], ["O", 0.6794, 0.1051, 0.6467], ["Ga", 0.153, 0.0717, 0.361], ["Ga", 0.7987, 0.9, 0.0376], ["O", 0.0261, 0.7938, 0.8726], ["O", 0.4682, 0.39, 0.1059], ["O", 0.1133, 0.1588, 0.9346], ["Ga", 0.6514, 0.2633, 0.3107], ["Zn", 0.6563, 0.3999, 0.0869], ["O", 0.1504, 0.9126, 0.4415], ["Ga", 0.4652, 0.442, 0.27], ["Ga", 0.3849, 0.4706, 0.9916], ["Ga", 0.8775, 0.7865, 0.2787], ["O", 0.2359, 0.2066, 0.7515], ["O", 0.3486, 0.3073, 0.5787], ["O", 0.6669, 0.1559, 0.8983], ["O", 0.0801, 0.3714, 0.7145], ["Zn", 0.0184, 0.2689, 0.4416], ["O", 0.5174, 0.8093, 0.7712], ["O", 0.0987, 0.1435, 0.5345], ["Ga", 0.1517, 0.7521, 0.7543], ["Ga", 0.3218, 0.7109, 0.9978], ["O", 0.4551, 0.562, 0.6849], ["Ga", 0.4369, 0.0867, 0.364], ["Ga", 0.8025, 0.5142, 0.2459], ["O", 0.5302, 0.278, 0.7685], ["O", 0.5905, 0.0273, 0.3735], ["O", 0.2668, 0.768, 0.6208], ["Ga", 0.6213, 0.9341, 0.7037], ["O", 0.6688, 0.6108, 0.8061], ["O", 0.1156, 0.595, 0.7717], ["O", 0.4232, 0.0483, 0.2041], ["O", 0.4388, 0.7144, 0.449], ["O", 0.2847, 0.7654, 0.8508], ["O", 0.7768, 0.1672, 0.3368], ["O", 0.9194, 0.8376, 0.121], ["O", 0.4732, 0.47, 0.4364], ["Ga", 0.1884, 0.3102, 0.2395], ["Ga", 0.019, 0.539, 0.8964], ["Ga", 0.9713, 0.1015, 0.6323], ["O", 0.8741, 0.9722, 0.9137], ["Ga", 0.6188, 0.689, 0.1704], ["O", 0.2728, 0.2315, 0.1367], ["O", 0.565, 0.8255, 0.2479], ["O", 0.657, 0.5617, 0.0712], ["O", 0.9204, 0.505, 0.6412], ["O", 0.1615, 0.9998, 0.2127], ["O", 0.0186, 0.6108, 0.0475], ["O", 0.0632, 0.3984, 0.9488], ["Ga", 0.4432, 0.8996, 0.1692], ["Ga", 0.7342, 0.1561, 0.0416], ["O", 0.037, 0.8137, 0.6539], ["Zn", 0.9633, 0.3425, 0.0804], ["Ga", 0.2565, 0.171, 0.588], ["Ga", 0.9222, 0.3365, 0.6907], ["Ga", 0.7254, 0.0212, 0.2842], ["Ga", 0.081, 0.5242, 0.3723], ["Ga", 0.1928, 0.0602, 0.8033], ["Ga", 0.107, 0.5112, 0.6267], ["O", 0.7627, 0.6675, 0.2545], ["O", 0.4745, 0.602, 0.225]]}, "run_times": ["r²SCAN and HSE06 on the channel's crystal in our DFT code (8 atoms): 26 s on 16 vCPUs (Intel Xeon).", "melt, quench and vibrations of the glass with PET-MAD, 6 runs (125 atoms): 3,439 to 6,053 s each on 4 vCPUs (AMD EPYC).", "r²SCAN relaxation of the glass in our DFT code, 6 runs (125 atoms): 181 to 2,548 s each on 16 vCPUs (AMD EPYC, Intel Xeon).", "levels of the glass in our DFT code, once with HSE06 and twice with dielectric-dependent PBE0, 6 runs (125 atoms): 420 to 865 s each on 16 vCPUs (AMD EPYC, Intel Xeon).", "melt and quench of the insulator on the channel with PET-MAD, 10 runs (241 atoms): 1,138 to 1,603 s each on 16 vCPUs (AMD EPYC).", "r²SCAN relaxation of the stack in our DFT code, 10 runs (241 atoms): 120 to 418 s each on 16 vCPUs (AMD EPYC, Intel Xeon)."]}